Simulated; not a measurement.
{"formula": "C14H13AgF6N5P", "space_group": "P-1", "property": "refractive index and optical absorption", "method": {"name": "r²SCAN+rVV10 by independent particles, moved to HSE06's gap, without excitons, local fields, phonons or spin–orbit coupling", "program": "dft", "known_error": "In our tests on 54 crystals with direct gaps over 1.2 eV, it missed the refractive index measured below the gap by 3% on average, while Abbe numbers were about a quarter too high, and absorption near the edge was often only half the measured."}, "notes": ["Local fields would lower the index and the absorption most for light polarised perpendicular to its layers. In our tests on four layered semiconductors, that index less the one within the layers was 0.2 to 0.6 too high, so a large birefringence may be half the real one, and a small one many times too small or of the wrong sign.", "The onsets share the error of HSE06's gap. In our tests on 80 compounds of Cu or Ag, HSE06 missed the measured gap by 0.35 eV on average, and was usually too narrow.", "The remaining notes are on the crystal's structure and ground state.", "r²SCAN+rVV10 puts Cu's and Ag's filled d levels too high, so such a compound's gap is typically 0.6 to 1.1 eV too narrow, and can close."], "values": {"refractive_index_at_long_wavelengths": 1.78, "electronic_permittivity": 3.16, "refractive_index_at_589_nm": 1.86, "refractive_index_at_589_nm_by_polarisation": {"at 35° from a": 1.52, "at 13° from b": 1.82, "at 29° from c": 2.18}, "birefringence_at_long_wavelengths": 0.52, "birefringence_at_589_nm": 0.654, "abbe_number": 11, "onset_of_direct_absorption_at_1_per_μm_eV": 3.29, "onset_above_band_gap_eV": 0.17, "onset_of_direct_absorption_at_10_per_μm_eV": 3.67, "direct_absorption_at_589_nm_per_μm": 0, "efficiency_of_an_ideal_solar_cell_0.5_μm_thick_by_direct_absorption_percent": 2.4}, "structure": {"cell": {"a": 7.744, "b": 10.187, "c": 11.397, "alpha": 75.28, "beta": 70.71, "gamma": 80.02}, "sites": [["Ag", "2i", 0.1849, 0.4195, 0.5037], ["C", "2i", 0.0474, 0.3452, 0.0844], ["C", "2i", 0.0915, 0.2761, 0.2005], ["C", "2i", 0.1089, 0.1341, 0.2365], ["C", "2i", 0.1152, 0.3504, 0.2805], ["C", "2i", 0.1443, 0.0732, 0.3507], ["C", "2i", 0.1619, 0.1546, 0.4258], ["C", "2i", 0.1656, 0.7245, 0.2247], ["C", "2i", 0.2106, 0.8102, 0.0992], ["C", "2i", 0.3173, 0.6693, 0.5397], ["C", "2i", 0.3343, 0.4802, 0.6986], ["C", "2i", 0.3793, 0.7492, 0.5966], ["C", "2i", 0.3994, 0.5527, 0.7613], ["C", "2i", 0.4191, 0.6913, 0.7097], ["C", "2i", 0.4387, 0.4806, 0.8782], ["P", "2i", 0.3561, 0.0646, 0.7859], ["N", "2i", 0.022, 0.4763, 0.0561], ["N", "2i", 0.1303, 0.6554, 0.3254], ["N", "2i", 0.1483, 0.2916, 0.3905], ["N", "2i", 0.2926, 0.5372, 0.5908], ["N", "2i", 0.4853, 0.5435, 0.946], ["H", "2i", 0.0347, 0.2834, 0.0227], ["H", "2i", 0.0945, 0.0736, 0.1753], ["H", "2i", 0.0862, 0.8687, 0.0816], ["H", "2i", 0.106, 0.4605, 0.2546], ["H", "2i", 0.162, 0.9634, 0.3806], ["H", "2i", 0.1908, 0.1116, 0.5156], ["H", "2i", 0.2739, 0.7475, 0.0282], ["H", "2i", 0.2854, 0.7104, 0.451], ["H", "2i", 0.3088, 0.8797, 0.0905], ["H", "2i", 0.314, 0.3734, 0.7368], ["H", "2i", 0.397, 0.8552, 0.5519], ["H", "2i", 0.4255, 0.3709, 0.908], ["H", "2i", 0.4656, 0.7512, 0.7576], ["F", "2i", 0.1975, 0.9626, 0.828], ["F", "2i", 0.2318, 0.1815, 0.7139], ["F", "2i", 0.259, 0.122, 0.9151], ["F", "2i", 0.4512, 0.01, 0.6555], ["F", "2i", 0.4792, 0.9489, 0.8568], ["F", "2i", 0.4862, 0.8321, 0.2563]], "relaxed_in": "r²SCAN+rVV10", "starting_structure": "a measured one from the Crystallography Open Database"}, "ground_state": {"method": "r²SCAN+rVV10", "program": "dft", "energy_above_hull_meV_per_atom": 258, "magnetic_order": "none"}, "notes_on_the_results": {"notes": ["Every transition is moved up by 1.02 eV, which makes the least direct gap 3.14 eV, as in HSE06. The band gap in HSE06 is 3.12 eV, and without phonons nothing is absorbed between the two.", "The transition across r²SCAN+rVV10's least direct gap, at Γ, is forbidden or nearly so: its Kane energy 2|p|²/m is under 0.01 eV. The first transition at that point whose mean Kane energy is 1 eV or more lies 0.55 eV higher.", "Some polarisation reaches 1 per μm at 3.19 eV, and at 3.70 eV all of them do, a spread of 0.51 eV. The first polarisation lies at 18° from c and the last at 31° from a, 78° apart. In between, the strongest absorption falls back to 0.96 per μm, at 3.24 eV.", "Up to 10 eV, the mean ε₂, smoothed by 0.1 eV, has 5 peaks, of which the lowest in energy and the most prominent are 5.2 at 3.9 eV, 1.9 at 6.4 eV, 1.4 at 7.8 eV and 2.1 at 9.3 eV.", "Sunlight (AM1.5G) offers 1.3 mA/cm² above the band gap of 3.12 eV, of which a film 500 nm thick on a mirror, with no reflection at its front, absorbs 0.9. With only the radiative loss of a perfect absorber with that gap, a film's efficiency would be 2.4%."]}, "run_times": {"this_property": ["HSE06 single point with band energies (80 atoms, 12 k-points, bands at 6 k-points): 79 s on 32 vCPUs (AMD EPYC).", "r²SCAN+rVV10 single point with independent-particle optics (80 atoms, 24 k-points, 356 bands, k·p interpolation between the k-points): 86 s on 16 vCPUs (AMD EPYC).", "r²SCAN+rVV10 single point with independent-particle optics (80 atoms, 24 k-points, 1 k-point for the optics, 104 empty bands): 65 s on 16 vCPUs (Intel Xeon).", "Together these used 82 vCPU-minutes."]}}